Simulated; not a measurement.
{"formula": "HgCdS2", "space_group": "R3m", "property": "Seebeck coefficient against doping and temperature", "of": {"carriers": "holes"}, "method": {"name": "Boltzmann equation at a constant relaxation time, on HSE06's bands with spin–orbit coupling, as our own script fitted them to its levels and r²SCAN's", "program": "The DFT code and BoltzTraP2 26.3.1", "known_error": "In our tests on 16 doped crystals with gaps under 1 eV in r²SCAN, it missed 66 measured coefficients by 20 μV/K in the median, and nine in ten by under 70."}, "notes": ["BoltzTraP2 interpolated the bands from 251 k-points that symmetry leaves distinct, and misses further points near the edges by about 3 meV.", "Each mass is that of one parabolic band with as many holes and the same conductivity or Seebeck coefficient.", "The values without an axis are for grains of all orientations side by side.", "While one sign of carrier conducts, the coefficient depends on how the relaxation time changes with energy, and not on its length. The second set of values has scattering in proportion to the density of states, which in doped crystals missed measurements by more, nearly always falling short, and sometimes had the wrong sign.", "Doping only moves the Fermi level in the static crystal's bands, which is crude at 10²¹ per cm³. Phonon drag and polarons are left out, and whether the crystal can be so doped or so heated isn't calculated."], "caution": "Some of these results are doubtful; see the notes after them.", "structure": {"cell": {"a": 4.156, "c": 20.303}, "sites": [["Hg", "3a", 0, 0, 0], ["Cd", "3a", 0, 0, 0.4991], ["S", "3a", 0, 0, 0.1258], ["S", "3a", 0, 0, 0.624]], "relaxed_in": "r²SCAN+rVV10", "starting_structure": "a calculated one from the Alexandria database"}, "values": {"net_doping_per_cm3": [1e+18, 1e+19, 1e+20, 1e+21], "seebeck_coefficient_microvolt_per_K": {"300 K": [558, 362, 181, 58], "600 K": [661, 463, 270, 106], "900 K": [706, 519, 323, 144]}, "seebeck_coefficient_with_scattering_by_density_of_states_microvolt_per_K": {"300 K": [494, 299, 126, 32], "600 K": [597, 399, 211, 68], "900 K": [235, 453, 265, 102]}, "seebeck_coefficient_by_axis_microvolt_per_K": {"a": {"300 K": [553, 357, 175, 57], "600 K": [656, 458, 266, 106], "900 K": [704, 516, 320, 143]}, "c": {"300 K": [579, 383, 201, 60], "600 K": [677, 479, 284, 108], "900 K": [713, 529, 332, 146]}}, "conductivity_over_relaxation_time_1e18_per_ohm_m_s": {"300 K": [0.036, 0.36, 3.5, 33], "600 K": [0.034, 0.34, 3.4, 32], "900 K": [0.033, 0.33, 3.3, 31]}, "conductivity_over_relaxation_time_by_axis_1e18_per_ohm_m_s": {"a": {"300 K": [0.043, 0.43, 4.1, 37], "600 K": [0.04, 0.39, 3.9, 36], "900 K": [0.038, 0.37, 3.7, 35]}, "c": {"300 K": [0.021, 0.21, 2.2, 26], "600 K": [0.023, 0.23, 2.4, 25], "900 K": [0.024, 0.24, 2.4, 24]}}, "undoped_seebeck_coefficient_microvolt_per_K": {"600 K": -662, "900 K": -418}, "undoped_seebeck_coefficient_with_scattering_by_density_of_states_microvolt_per_K": {"600 K": -899, "900 K": -587}, "undoped_seebeck_coefficient_by_axis_microvolt_per_K": {"a": {"600 K": -631, "900 K": -399}, "c": {"600 K": -734, "900 K": -463}}, "undoped_conductivity_over_relaxation_time_1e18_per_ohm_m_s": {"600 K": 0.00011, "900 K": 0.0076}, "undoped_conductivity_over_relaxation_time_by_axis_1e18_per_ohm_m_s": {"a": {"600 K": 0.00012, "900 K": 0.0079}, "c": {"600 K": 0.0001, "900 K": 0.0068}}, "undoped_carriers_of_each_sign_per_cm3": {"600 K": 460000000000000.0, "900 K": 3.3e+16}, "fermi_level_below_the_valence_band_top_eV": {"300 K": [-0.1, -0.04, 0.04, 0.2], "600 K": [-0.26, -0.14, -0.01, 0.18], "900 K": [-0.44, -0.27, -0.08, 0.16]}, "conductivity_mass_in_electron_masses": {"300 K": [0.79, 0.79, 0.81, 0.85], "600 K": [0.83, 0.83, 0.83, 0.88], "900 K": [0.86, 0.86, 0.86, 0.91]}, "seebeck_mass_in_electron_masses": {"300 K": [1.7, 1.7, 1.7, 2.0], "600 K": [1.8, 1.8, 1.9, 1.9], "900 K": [1.9, 1.9, 1.9, 1.9]}, "highest_power_factor_over_relaxation_time_1e10_W_per_m_K2_s": {"300 K": 13, "600 K": 37, "900 K": 65}, "doping_at_that_power_factor_per_cm3": {"300 K": 3e+20, "600 K": 7e+20, "900 K": 1e+21}, "seebeck_coefficient_at_that_power_factor_microvolt_per_K": {"300 K": 110, "600 K": 132, "900 K": 144}, "gap_of_these_bands_eV": 1.11}, "ground_state": {"method": "r²SCAN+rVV10", "program": "dft", "energy_above_hull_meV_per_atom": 25, "magnetic_order": "none"}, "notes_on_the_results": {"notes": ["The bands are r²SCAN's, corrected by a fit to HSE06's own levels at 58 k-points. Near the edges the fit misses a point that is left out of it by about 5 meV, on average.", "The bands have a gap of 1.11 eV, against a gap of 0.51 eV in r²SCAN with spin–orbit coupling.", "Within 0.3 eV of their top, the valence bands have maxima at Γ (one valley, shared by 2 bands) and at Γ (one valley, in one spin–orbit branch, 0.06 eV lower). Where the coupling parts the spins, a valley that is named for a point may lie beside it.", "The undoped crystal's own electrons and holes change the coefficient by 10 μV/K or more up to 10¹⁸ per cm³ at 900 K, and the second set's often at heavier doping and lower temperature too. Those values hang on the gap, and on giving electrons and holes the same relaxation time.", "The undoped values hang on the gap, and the coefficient above all on the assumption that electrons and holes have the same relaxation time. At 600 and 900 K they hold only for a perfect crystal, since a real one's defects can outnumber so few carriers. At 600 K the coefficient can be tens of μV/K off, since the sums count no state over 18 kT from the Fermi level. At 300 K the gap is too wide for the sums to give them.", "The highest power factor is sought among the dopings of 10¹⁷ to 10²¹ per cm³ that give the coefficient the carriers' own sign, and leave the Fermi level within 0.5 eV of the gap. At 900 K it is still rising at one of those limits.", "The remaining notes are on the crystal's structure and ground state.", "In r²SCAN+rVV10, a gap as narrow as this crystal's is often half the real one, or less."]}, "run_times": {"this_property": ["r²SCAN single point, 2 runs (4 atoms): 5 s (108 k-points) and 9 s (392 k-points) on 4 vCPUs (AMD EPYC).", "r²SCAN single point with band energies, 4 runs (4 atoms, 256 k-points): from 8 s (bands at 15 k-points) to 16 s (bands at 150 k-points) on 4 vCPUs (AMD EPYC), summing to 41 s.", "r²SCAN+SOC single point with band energies, 4 runs (4 atoms, 196 k-points): from 10 s (bands at 18 k-points) to 22 s (bands at 48 k-points) on 4 vCPUs (AMD EPYC), summing to 59 s.", "r²SCAN+SOC single point with band energies, 2 runs (4 atoms, 196 k-points): 11 s (bands at 84 k-points) and 13 s (bands at 112 k-points) on 16 vCPUs (AMD EPYC).", "Gaussian-process model of a hybrid's correction to the bands, 3 runs: 1 to 2 s each on 4 vCPUs, summing to 5 s.", "HSE06+SOC single point with band energies, 2 runs (4 atoms, 64 k-points, light settings): 73 s (bands at 20 k-points) and 84 s (bands at 28 k-points) on 16 vCPUs (AMD EPYC).", "BoltzTraP2, band interpolation and Boltzmann transport (4 atoms, 12 bands, 251 irreducible k-points): 17 s on 4 vCPUs (Intel Xeon).", "BoltzTraP2, band interpolation and search for valleys (4 atoms, 12 bands, 251 irreducible k-points): 18 s on 4 vCPUs (AMD EPYC).", "Together these used 59 vCPU-minutes."]}}